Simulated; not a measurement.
{"formula": "BiScIrO6", "space_group": "P-31c", "property": "altermagnetism and spin splitting", "method": {"name": "r²SCAN", "program": "dft", "known_error": "Its classing of a given order agreed with a second analysis for all 137 antiferromagnets in our tests, so it is as sure as the calculated order and structure."}, "notes": ["These values belong to the calculated collinear order, which may well not be the real one, and another order would have others.", "The values leave out spin–orbit coupling.", "The remaining notes are on the crystal's structure and ground state.", "The magnetic orders were compared without spin–orbit coupling, which is strong on Ir, and can change which is lowest.", "r²SCAN can choose the wrong magnetic order, or give one to a crystal that really has none."], "caution": "The crystal's structure or ground state is in some doubt; see the notes after the results.", "values": {"is_altermagnet": false, "largest_spin_moment_within_a_sphere_μB": 1.03}, "structure": {"cell": {"a": 5.291, "c": 9.725}, "sites": [["Bi", "2b", 0, 0, 0], ["Sc", "2c", "1/3", "2/3", 0.25], ["Ir", "2d", "2/3", "1/3", 0.25], ["O", "12i", 0.0223, 0.3736, 0.6384]], "relaxed_in": "r²SCAN", "starting_structure": "a calculated one from the Alexandria database"}, "ground_state": {"method": "r²SCAN", "program": "dft", "energy_above_hull_meV_per_atom": 39, "magnetic_order": "antiferromagnetic"}, "notes_on_the_results": {"notes": ["In the calculated order, spins are opposed in 2/3 of the Ir–Ir pairs at 5.29 Å and in 1/3 at 5.74 Å. The real crystal's pattern can be another.", "It isn't an altermagnet, since a translation takes one spin's atoms to the other's, which makes the two spins' bands the same at every k-point. None of the orders that were searched is one.", "The remaining notes are on the crystal's structure and ground state.", "Without a U, the gap in r²SCAN of a compound with moments on an open d shell can be several times too narrow."]}}